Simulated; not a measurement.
{"formula": "AlNbO4", "space_group": "C2/m", "property": "Bader charges", "method": {"name": "r²SCAN, with Bader's analysis of the density", "program": "our DFT code", "known_error": "In our tests on over 100 crystals, our DFT code's and VASP's mean charges of an element differed by 0.01 e in the median, and by about 0.3 e at most, in perchlorates, where our DFT code's match a calculation with all the electrons."}, "notes": ["Sites are numbered by element in the order of the structure's list, and are given only where an element's atoms differ by 0.05 e or more.", "A Bader charge is not an oxidation state: in a salt it's usually smaller, and in an alloy it also counts how the atoms share the space.", "Our own script averages the atoms' charges, and gives any maximum of the density on a bond between two like atoms of a non-metal or metalloid to those atoms.", "The remaining notes are on the crystal's structure and ground state.", "A crystal with this formula and space group has been made, but this one began from another, predicted structure, and needn't have the same arrangement of atoms.", "In a wide-gap oxide of Ti, V, Nb, Ta, Mo or W, the gap in r²SCAN is typically 0 to 15% below the measured edge of absorption, by our tests."], "caution": "The crystal's structure or ground state is in some doubt; see the notes after the results.", "values": {"mean_charges_e": {"Al": 2.6, "Nb": 2.86, "O": -1.37}, "charges_of_unlike_sites_e": {"O1": -1.42, "O2": -1.36, "O3": -1.24, "O4": -1.22, "O5": -1.4, "O6": -1.5, "O7": -1.32, "O8": -1.46}, "mean_basin_volumes_Å3": {"Al": 3.3, "Nb": 9.4, "O": 14.3}}, "structure": {"cell": {"a": 12.052, "b": 3.76, "c": 13.015, "beta": 106.65}, "sites": [["Al", "4i", 0.0946, 0, 0.3439], ["Al", "4i", 0.195, 0, 0.1537], ["Nb", "4i", 0.1074, 0, 0.8655], ["Nb", "4i", 0.1979, 0, 0.6347], ["O", "4i", 0.0573, 0, 0.188], ["O", "4i", 0.0621, 0, 0.683], ["O", "4i", 0.1332, 0, 0.0086], ["O", "4i", 0.1379, 0, 0.4924], ["O", "4i", 0.258, 0, 0.3223], ["O", "4i", 0.269, 0, 0.8289], ["O", "4i", 0.3522, 0, 0.1469], ["O", "4i", 0.3693, 0, 0.6525]], "relaxed_in": "r²SCAN", "starting_structure": "a calculated one from the Materials Project"}, "ground_state": {"method": "r²SCAN", "program": "our DFT code", "energy_above_hull_meV_per_atom": 39, "magnetic_order": "none"}, "notes_on_the_results": {"notes": ["The remaining notes are on the crystal's structure and ground state.", "The crystal lies 39 meV per atom above another structure of this formula, one from the Materials Project in space group C2/m too but with its atoms arranged differently."]}, "run_times": {"this_property": ["Our DFT code, r²SCAN single point with Bader charges (24 atoms, 144 k-points): 12 s on 16 vCPUs (AMD EPYC)."]}}